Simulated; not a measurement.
{"material": "amorphous Si₆₂Y₃₈ oxynitride with 37% N", "family": "silicate glasses and oxynitrides", "design": {"base": "Si", "second": "Y", "second_percent": 38, "third": null, "third_percent": 0, "fourth": null, "fourth_percent": 0, "nitrogen": 37}, "nominal_atomic_percent": {"N": 22.36, "O": 38.07, "Si": 24.53, "Y": 15.04}, "method": "One cell of this glass, which learned potentials quenched from the melt and DFT then relaxed. One cell's values scatter about the glass's. Springs kept the hot anions from pairing. So fast a quench leaves more disorder than a real glass has, and the composition may really crystallise or unmix. VASP then calculated the cells in r²SCAN+rVV10 at one k-point, without spin. A cell counts as relaxed if no force is over 0.15 eV/Å. A learned potential proposes how the ions follow a strain or a field, and directions in which it slides are pinned. That can leave one cell's modulus a fifth too high. The moduli are Voigt's averages, an upper bound. Neighbours are counted within 1.32 times the cation's usual distance to its three nearest anions, and their means are over the cations. The mean bond length averages each kind of bond's median. The formation energy is from the elements' crystals and molecules, whose runs had their own cutoff and k-meshes, with no correction. The electrons' responses are plain r²SCAN's. The spectrum is of independent electrons on a finer mesh, with the empty bands raised by HSE06's shift. Tauc's line is fitted where α is 30,000 to 200,000 per cm, and no gap is given where it ends well below the cells' lowest transitions. The index is at 633 nm, from ε∞ in a finite field, with that spectrum's dispersion.", "check_against_measurements": {"summary": "Against measurements on dense films and bulk glasses of oxides and oxynitrides, this method's mean error, and its root-mean-square error in a change, were: density 1% low and 5% (45 cases); Young's modulus 18% low and 21% (29 cases); index 1% high and 3% (34 cases); dielectric constant κ 3% low and 37% (76 cases); Tauc gap 13% low and 23% (31 cases, and 1 with no value). Over amorphous materials of all sorts, they were 1% high and 2% for 50 bond lengths, and 1% high and 13% for 53 coordination numbers. No formation energy or thermal conductivity was compared.", "properties": {"density": {"bar": "met", "least_change_taken_as_resolved": "12%"}, "Young's modulus": {"bar": "missed, with an error in a change of 21% (23% among films), against a bar of 11% and 64% for predicting no change", "least_change_taken_as_resolved": "26%"}, "refractive index": {"bar": "missed, with an error in a change of 4.1% among films, against a bar of 3.5% and 19% for predicting no change", "least_change_taken_as_resolved": "7%"}, "dielectric constant κ": {"bar": "missed, with an error in a change of 37% (45% among films), against a bar of 15% and 90% for predicting no change", "least_change_taken_as_resolved": "45%"}, "Tauc gap": {"bar": "missed, with an error in a change of 23%, against a bar of 9% and 39% for predicting no change", "least_change_taken_as_resolved": "26%"}, "mean bond length": {"bar": "missed, with an error in a change of 2.7% among films, against a bar of 2% and 22% for predicting no change", "least_change_taken_as_resolved": "4%"}, "mean coordination number": {"bar": "missed, with an error in a change of 13% (15% among films), against a bar of 10% and 69% for predicting no change", "least_change_taken_as_resolved": "17%"}}}, "atoms_in_the_cell": {"N": 23, "O": 38, "Si": 25, "Y": 15}, "density_g_per_cm3": 3.809, "youngs_modulus_gpa": 122.501, "mean_coordination": 4.8, "mean_bond_length_angstrom": 1.985, "formation_energy_ev_per_atom": -2.557, "bulk_modulus_gpa": 101.957, "shear_modulus_gpa": 47.125, "failures": [], "structure_from_the_learned_potential": {"cubic_cell_side_angstrom": 10.897, "positions_angstrom": {"N": [[6.465, 9.934, 0.529], [0.109, 10.238, 1.643], [6.748, 3.366, 3.081], [2.431, 4.55, 0.936], [2.998, 10.328, 1.127], [8.888, 0.221, 10.64], [10.617, 5.469, 0.564], [1.055, 10.261, 6.301], [4.791, 7.475, 4.687], [10.015, 8.562, 7.383], [5.959, 0.583, 2.989], [1.251, 3.559, 9.479], [7.731, 2.427, 5.658], [1.525, 1.732, 2.244], [5.751, 0.501, 8.273], [8.516, 5.537, 2.393], [4.132, 2.662, 2.145], [0.035, 4.0, 2.98], [7.591, 7.241, 4.408], [10.486, 6.717, 3.349], [5.782, 6.061, 2.461], [1.85, 8.9, 9.857], [3.515, 2.266, 6.973]], "O": [[4.845, 9.054, 9.217], [3.948, 10.504, 6.532], [9.298, 5.138, 5.024], [9.773, 6.58, 9.252], [2.569, 3.269, 4.488], [7.196, 4.406, 0.62], [9.652, 1.679, 2.078], [0.204, 6.07, 7.023], [9.144, 0.126, 6.748], [6.372, 6.937, 10.002], [1.07, 0.924, 10.636], [6.508, 4.763, 5.693], [6.082, 8.93, 3.029], [3.288, 2.154, 10.521], [4.209, 6.577, 8.608], [9.579, 2.988, 8.241], [4.01, 7.708, 0.288], [10.767, 1.732, 4.404], [0.789, 3.594, 6.694], [8.381, 10.417, 2.426], [1.813, 7.838, 1.504], [6.152, 2.026, 0.655], [1.571, 6.162, 9.822], [2.409, 6.236, 4.046], [3.745, 4.859, 6.306], [3.114, 0.513, 8.841], [5.043, 2.812, 4.893], [2.791, 7.391, 6.489], [2.585, 8.826, 4.189], [6.087, 8.735, 6.957], [7.523, 9.609, 8.931], [4.845, 4.095, 10.725], [8.788, 8.392, 0.145], [9.728, 9.569, 4.864], [6.997, 3.116, 9.194], [0.931, 1.525, 8.175], [3.098, 0.873, 4.162], [8.339, 6.517, 7.179]], "Si": [[8.885, 6.288, 3.92], [4.208, 0.871, 7.567], [10.271, 5.314, 2.189], [1.158, 4.854, 10.721], [5.783, 2.128, 2.335], [10.374, 9.898, 6.433], [2.878, 2.151, 3.2], [2.656, 8.798, 0.406], [1.487, 0.3, 1.197], [6.584, 3.334, 4.85], [4.889, 7.451, 9.796], [0.284, 3.045, 8.155], [6.97, 4.85, 2.238], [6.019, 9.714, 8.25], [0.046, 2.357, 2.864], [3.788, 3.344, 5.747], [6.312, 3.388, 10.591], [9.537, 0.185, 1.318], [6.105, 7.318, 3.582], [3.112, 7.442, 4.883], [1.949, 1.731, 9.547], [6.735, 10.197, 2.158], [9.893, 6.941, 7.694], [3.588, 3.398, 0.648], [7.924, 9.704, 10.569]], "Y": [[3.411, 6.237, 2.018], [2.365, 9.291, 7.761], [5.371, 6.416, 6.613], [8.272, 6.28, 10.776], [0.509, 8.795, 3.383], [8.096, 8.487, 6.168], [1.561, 1.398, 5.9], [4.416, 10.121, 4.327], [8.159, 1.205, 8.568], [2.234, 5.541, 7.912], [0.668, 5.018, 4.856], [4.685, 0.232, 10.681], [0.15, 7.818, 10.652], [8.44, 4.256, 6.769], [8.767, 0.879, 4.512]]}}, "structure_relaxed_by_dft": {"cubic_cell_side_angstrom": 10.894, "positions_angstrom": {"N": [[6.455, 9.922, 0.522], [0.106, 10.237, 1.658], [6.748, 3.362, 3.087], [2.432, 4.549, 0.929], [2.994, 10.314, 1.134], [8.88, 0.218, 10.645], [10.615, 5.474, 0.566], [1.069, 10.241, 6.253], [4.802, 7.46, 4.685], [10.021, 8.569, 7.399], [5.957, 0.577, 2.991], [1.239, 3.534, 9.494], [7.731, 2.412, 5.67], [1.53, 1.727, 2.252], [5.733, 0.528, 8.292], [8.514, 5.537, 2.399], [4.132, 2.663, 2.149], [0.049, 4.006, 2.971], [7.591, 7.249, 4.416], [10.484, 6.719, 3.352], [5.789, 6.062, 2.451], [1.854, 8.891, 9.847], [3.502, 2.297, 7.0]], "O": [[4.837, 9.055, 9.201], [3.937, 10.523, 6.537], [9.299, 5.143, 5.029], [9.757, 6.55, 9.24], [2.57, 3.256, 4.5], [7.2, 4.395, 0.625], [9.653, 1.673, 2.091], [0.197, 6.069, 7.016], [9.157, 0.138, 6.753], [6.377, 6.939, 9.971], [1.067, 0.918, 10.644], [6.516, 4.756, 5.693], [6.086, 8.928, 3.033], [3.284, 2.146, 10.522], [4.204, 6.573, 8.599], [9.569, 2.986, 8.246], [4.015, 7.702, 0.284], [10.772, 1.749, 4.413], [0.785, 3.594, 6.701], [8.375, 10.409, 2.423], [1.812, 7.824, 1.498], [6.151, 2.023, 0.659], [1.563, 6.145, 9.803], [2.416, 6.216, 4.04], [3.76, 4.874, 6.284], [3.096, 0.514, 8.84], [5.04, 2.806, 4.894], [2.793, 7.39, 6.477], [2.605, 8.813, 4.168], [6.072, 8.794, 6.92], [7.508, 9.625, 8.919], [4.846, 4.088, 10.725], [8.78, 8.386, 0.133], [9.715, 9.566, 4.868], [6.999, 3.119, 9.188], [0.915, 1.509, 8.173], [3.111, 0.861, 4.166], [8.324, 6.532, 7.162]], "Si": [[8.883, 6.294, 3.921], [4.197, 0.895, 7.573], [10.27, 5.319, 2.189], [1.152, 4.847, 10.719], [5.783, 2.126, 2.341], [10.381, 9.897, 6.436], [2.886, 2.141, 3.205], [2.656, 8.788, 0.408], [1.487, 0.293, 1.207], [6.587, 3.319, 4.856], [4.887, 7.453, 9.782], [0.281, 3.038, 8.162], [6.973, 4.848, 2.244], [6.003, 9.742, 8.238], [0.056, 2.364, 2.865], [3.79, 3.348, 5.751], [6.316, 3.385, 10.591], [9.534, 0.183, 1.321], [6.112, 7.315, 3.578], [3.124, 7.427, 4.872], [1.939, 1.722, 9.545], [6.729, 10.191, 2.153], [9.881, 6.945, 7.687], [3.585, 3.393, 0.651], [7.914, 9.701, 10.561]], "Y": [[3.414, 6.227, 2.015], [2.369, 9.286, 7.758], [5.394, 6.412, 6.612], [8.263, 6.275, 10.773], [0.515, 8.798, 3.402], [8.082, 8.516, 6.164], [1.561, 1.394, 5.901], [4.427, 10.105, 4.347], [8.159, 1.202, 8.568], [2.241, 5.554, 7.895], [0.666, 5.01, 4.86], [4.674, 0.232, 10.68], [0.142, 7.811, 10.631], [8.449, 4.264, 6.777], [8.777, 0.881, 4.498]]}}, "run_times": ["melt and quench on the learned potential PET-MAD-S 1.6 (with VASP's single points, to correct its pressure), 6 runs (96 to 104 atoms): 4,412 to 11,951 s each on 4 vCPUs (AMD EPYC).", "r²SCAN+rVV10 relaxation in VASP, 6 runs (96 to 104 atoms): 299 to 509 s each on 16 vCPUs (AMD EPYC).", "r²SCAN response to a field in VASP, 4 runs (96 to 104 atoms): 682 to 3,179 s each on 16 vCPUs (AMD EPYC, Intel Xeon).", "r²SCAN+rVV10 force constants in VASP, 4 runs (96 to 104 atoms): 408 to 770 s each on 16 vCPUs (AMD EPYC, Intel Xeon).", "r²SCAN+rVV10 elastic constants in VASP, 6 runs (96 to 104 atoms): 674 to 1,360 s each on 16 vCPUs (AMD EPYC).", "HSE06 levels in VASP, 4 runs (96 to 104 atoms): 152 to 299 s each on 16 vCPUs (AMD EPYC).", "r²SCAN optical spectrum in VASP, 4 runs (96 to 104 atoms): 585 to 991 s each on 16 vCPUs (AMD EPYC)."]}